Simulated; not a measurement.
{"interface": "Mo(110) under a silica sheet that faces it with 4 metal-bound oxygens", "series": ["Mo(110) under sheets of methylated silica", "Metals under a silica sheet that faces them with 4 metal-bound oxygens"], "model": "One (111) layer of cristobalite, Si8O12 in a cell, with four methyl groups on its far side, stands for a low-k film. It takes the lattice of a slab of four metal layers, of which two are held. A real film is amorphous, porous and thicker, and a deposited metal can react with it.", "method": "Plane-wave PAW calculations in the DFT code, at 0 K and with no zero-point energy, in a cell 30 Å high with a dipole correction, and a smooth cutoff centred on 570 eV. The structures were relaxed in r²SCAN+rVV10, with 3×3 k-points and 0.25 eV of Gaussian smearing. The values are single points on those, at that lattice. The functionals have 4×4 or 5×5 k-points and 0.2 eV of Gaussian smearing, extrapolated to none, and a search for lower electronic states. The RPA is on PBEsol's orbitals, without spin, on 3×3 k-points with 0.1 eV of Fermi–Dirac smearing and a screening cutoff of 200 eV. H2 has a box of its own, about 11 Å wide, and in the RPA only Γ, with fixed occupations.", "search": "The learned potential PET-MAD and D3 relaxed 96 random starts of the sheet on the metal, and 48 of the free one. r²SCAN+rVV10 then relaxed 5 and 3 of the low forms in which the sheet stayed whole, and the lowest of each counts. No reaction of the groups was searched for.", "known_errors": "With 2×2 k-points, or a screening cutoff of 150 eV, the RPA's values moved by up to 0.014 J/m² (4%) in three cases on Ru, and by up to 0.026 (14%) in two on Cu. Finer runs than ours didn't finish. With a methylated sheet raised by 4.5 Å, on Ru and on Cu, it gave within 0.003 J/m² of zero. In five cases another random search moved r²SCAN+rVV10's value by under 1% in four, and by 0.04 J/m² (14%) in one. One sheet lacks the dispersion of a thicker film's deeper layers, so its works are probably low.", "lab_check": "This sort has had no lab check, as a brief search found no measured work of adhesion on a low-k film. The nearest value that we have, compared after ours were known, is 0.8 J/m² for solid Cu on SiO2 at 500 °C (Furuya 1995, doi:10.1063/1.360604, from its abstract). For Cu under the hydroxylated sheet the RPA is 82% below that, and r²SCAN+rVV10 63%, though that silica's surface groups are unknown to us.", "doubts": ["Some of these results are doubtful; see the notes after them."], "result": {"quantity": "the energy gained when the hydroxylated sheet binds to the metal and releases H2, in J/m²", "about": "It's against the bare metal and the free sheet with all its hydroxyls, each relaxed on that lattice, with the lost hydrogen as H2. So it's a reaction's energy, and not the work of breaking the bonds.", "values": {"r²SCAN+rVV10": 1.217, "r²SCAN": 0.935, "rev-vdW-DF2": 1.083, "RPBE+D4": 1.26, "RPA": 0.989}}, "r²SCAN+rVV10": {"area_A2": 83.8, "shortest_distance_to_the_metal_A": {"O": 2.13, "Si": 3.35}, "work_function_eV": {"bare": 4.76, "covered, which includes the sheet's own dipole": 2.89}, "free_sheets_vacuum_level_on_its_far_side_less_its_near_sides_eV": -1.07, "bader_charge_of_the_sheet_e": -2.92}, "structure": {"about": "Relaxed in r²SCAN+rVV10, in Å.", "cell": [[5.445, 7.7, 0.0], [-7.26, 5.133, 0.0], [0.0, 0.0, 30.0]], "atoms": ["Mo -3.630 2.567 7.500", "Mo -4.537 1.283 9.723", "Mo -5.454 -0.010 11.951", "Mo -6.234 -1.323 14.117", "Mo -4.537 5.133 7.500", "Mo -5.445 3.850 9.723", "Mo -6.343 2.567 11.946", "Mo -7.391 1.286 14.117", "Mo 0.000 -0.000 7.500", "Mo -0.907 -1.283 9.723", "Mo -1.806 -2.553 11.946", "Mo -2.762 -3.858 14.096", "Mo -0.907 2.567 7.500", "Mo -1.815 1.283 9.723", "Mo -2.721 0.002 11.963", "Mo -3.680 -1.182 14.113", "Mo -1.815 5.133 7.500", "Mo -2.722 3.850 9.723", "Mo -3.630 2.567 11.979", "Mo -4.548 1.327 14.110", "Mo -2.722 7.700 7.500", "Mo -3.630 6.417 9.723", "Mo -4.539 5.121 11.961", "Mo -5.542 3.935 14.115", "Mo 1.815 2.567 7.500", "Mo 0.907 1.283 9.723", "Mo -0.008 0.003 11.940", "Mo -0.830 -1.371 14.118", "Mo 0.907 5.133 7.500", "Mo 0.000 3.850 9.723", "Mo -0.898 2.575 11.957", "Mo -1.807 1.229 14.098", "Mo 0.000 7.700 7.500", "Mo -0.907 6.417 9.723", "Mo -1.818 5.136 11.952", "Mo -2.650 3.757 14.149", "Mo -0.907 10.267 7.500", "Mo -1.815 8.983 9.723", "Mo -2.721 7.698 11.960", "Mo -3.566 6.425 14.095", "Mo 3.630 5.133 7.500", "Mo 2.722 3.850 9.723", "Mo 1.816 2.568 11.965", "Mo 1.024 1.271 14.123", "Mo 2.722 7.700 7.500", "Mo 1.815 6.417 9.723", "Mo 0.910 5.124 11.942", "Mo -0.098 3.896 14.118", "Si 0.903 2.975 17.222", "Si -1.538 4.614 18.200", "O -0.053 4.191 17.696", "O 2.290 2.969 18.063", "O 0.209 1.559 17.568", "O 1.184 3.055 15.620", "C -1.815 4.028 19.925", "H -2.811 4.304 20.279", "H -1.734 2.938 19.963", "H -1.079 4.449 20.613", "Si -4.192 3.541 17.153", "Si -6.553 5.270 18.184", "O -5.162 4.788 17.493", "O -2.637 3.981 17.186", "O -4.426 2.413 18.292", "O -4.408 2.986 15.641", "C -6.313 5.362 20.008", "H -7.233 5.654 20.517", "H -5.997 4.392 20.400", "H -5.539 6.094 20.250", "Si 3.440 6.877 17.222", "Si 1.067 8.491 18.374", "O 2.571 7.991 18.012", "O 4.946 6.818 17.813", "O 2.854 5.398 17.512", "O 3.374 7.200 15.630", "C 0.604 7.951 20.072", "H 0.613 6.861 20.139", "H 1.302 8.346 20.813", "H -0.400 8.295 20.329", "Si -1.536 7.531 17.203", "Si -3.855 9.249 18.355", "O -2.407 8.735 17.838", "O 0.034 7.931 17.251", "O -1.717 6.224 18.139", "O -1.977 7.283 15.658", "C -3.741 9.625 20.155", "H -2.997 10.405 20.334", "H -4.699 9.973 20.547", "H -3.444 8.739 20.719"]}, "notes_on_the_results": {"doubts": ["In RPBE+D4 the DFT code warned of dispersion_reference_change.", "In RPA the DFT code warned of large_rpa_mesh_correction."]}, "run_times": ["r²SCAN+rVV10 relaxation of a bulk crystal, in the DFT code (2 atoms): 9 s on 8 vCPUs (AMD EPYC).", "r²SCAN+rVV10 relaxation, in the DFT code, 5 runs (2 to 48 atoms): 8 to 13 s each on one H200.", "relaxations with the learned potential PET-MAD and D3, and not DFT, 2 runs (44 to 88 atoms): 205 to 415 s each on 16 vCPUs (AMD EPYC).", "r²SCAN+rVV10 relaxation, in the DFT code, 5 runs (88 atoms): 113 to 183 s each on 16 vCPUs (AMD EPYC).", "r²SCAN+rVV10 single point, in the DFT code, 3 runs (44 to 88 atoms): 42 to 395 s each on 32 vCPUs (AMD EPYC).", "r²SCAN+rVV10 single point, in the DFT code, 2 runs (2 to 48 atoms): 8 to 38 s each on one H200.", "r²SCAN single point, in the DFT code, 4 runs (2 to 88 atoms): 9 to 42 s each on one H200.", "rev-vdW-DF2 single point, in the DFT code, 4 runs (2 to 88 atoms): 10 to 27 s each on one H200.", "RPBE+D4 single point, in the DFT code, 4 runs (2 to 88 atoms): 10 to 25 s each on one H200.", "RPA@PBEsol single point, in the DFT code, 4 runs (2 to 88 atoms): 9 to 453 s each on one H200."]}